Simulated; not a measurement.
{"formula": "RbCd3V3O11", "space_group": "P2_1/c", "property": "Bader charges", "method": {"name": "r²SCAN, with Bader's analysis of the density", "program": "our DFT code", "known_error": "In our tests on over 100 crystals, our DFT code's and VASP's mean charges of an element differed by 0.01 e in the median, and by about 0.3 e at most, in perchlorates, where our DFT code's match a calculation with all the electrons."}, "notes": ["Sites are numbered by element in the order of the structure's list, and are given only where an element's atoms differ by 0.05 e or more.", "A Bader charge is not an oxidation state: in a salt it's usually smaller, and in an alloy it also counts how the atoms share the space.", "Our own script averages the atoms' charges, and gives any maximum of the density on a bond between two like atoms of a non-metal or metalloid to those atoms.", "The remaining notes are on the crystal's structure and ground state.", "In a chromate or an alkali metal's vanadate, the gap in r²SCAN can be too wide, as four were by 15 to 23% in our tests."], "values": {"mean_charges_e": {"Rb": 0.88, "Cd": 1.41, "V": 2.24, "O": -1.08}, "charges_of_unlike_sites_e": {"O1": -1.01, "O2": -1.0, "O3": -1.03, "O4": -1.1, "O5": -1.08, "O6": -1.17, "O7": -1.14, "O8": -1.02, "O9": -1.09, "O10": -1.12, "O11": -1.09}, "mean_basin_volumes_Å3": {"Rb": 23.9, "Cd": 14.4, "V": 7.5, "O": 15.1}}, "structure": {"cell": {"a": 8.4, "b": 9.781, "c": 12.613, "beta": 98.45}, "sites": [["Rb", "4e", 0.1107, 0.2479, 0.0105], ["Cd", "4e", 0.081, 0.6246, 0.7616], ["Cd", "4e", 0.4346, 0.6036, 0.6534], ["Cd", "4e", 0.453, 0.6458, 0.9321], ["V", "4e", 0.2214, 0.5669, 0.3951], ["V", "4e", 0.2339, 0.5688, 0.1484], ["V", "4e", 0.3201, 0.175, 0.2853], ["O", "4e", 0.0365, 0.5019, 0.3774], ["O", "4e", 0.0514, 0.5002, 0.1266], ["O", "4e", 0.1304, 0.2301, 0.2657], ["O", "4e", 0.2153, 0.7425, 0.3977], ["O", "4e", 0.2186, 0.7424, 0.1483], ["O", "4e", 0.322, 0.5074, 0.7847], ["O", "4e", 0.3218, 0.5157, 0.2828], ["O", "4e", 0.3241, 0.5028, 0.5073], ["O", "4e", 0.3439, 0.5102, 0.0547], ["O", "4e", 0.4146, 0.2326, 0.4087], ["O", "4e", 0.4215, 0.2394, 0.1894]], "relaxed_in": "r²SCAN", "starting_structure": "a measured one from the Crystallography Open Database"}, "ground_state": {"method": "r²SCAN", "program": "our DFT code", "energy_above_hull_meV_per_atom": 0, "magnetic_order": "none"}, "run_times": {"this_property": ["Our DFT code, r²SCAN single point with Bader charges (72 atoms, 40 k-points): 89 s on 16 vCPUs (Intel Xeon)."]}}